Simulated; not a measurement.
{"formula": "CuMg14ZnO16", "space_group": "Pmmm", "property": "refractive index and optical absorption", "method": {"name": "r²SCAN by independent particles, moved to HSE06's gap, without excitons, local fields, phonons or spin–orbit coupling", "program": "dft", "known_error": "We have no test on magnets, and in our tests on 54 other crystals with direct gaps over 1.2 eV, it missed the refractive index measured below the gap by 3% on average."}, "notes": ["The onsets share the error of HSE06's gap. In our tests on nine magnetic oxides of copper, HSE06's gap was always wider than the measured one, by 1.4 eV on average.", "The remaining notes are on the crystal's structure and ground state.", "r²SCAN can choose the wrong magnetic order, or give one to a crystal that really has none."], "caution": "Some of these results are doubtful; see the notes after them.", "structure": {"cell": {"a": 4.199, "b": 8.372, "c": 8.491}, "sites": [["Cu", "1a", 0, 0, 0], ["Mg", "1c", 0, 0, 0.5], ["Mg", "1g", 0, 0.5, 0.5], ["Mg", "2o", 0.5, 0.2474, 0], ["Mg", "2p", 0.5, 0.2498, 0.5], ["Mg", "2s", 0.5, 0, 0.251], ["Mg", "2t", 0.5, 0.5, 0.2497], ["Mg", "4u", 0, 0.2474, 0.2508], ["Zn", "1e", 0, 0.5, 0], ["O", "1b", 0.5, 0, 0], ["O", "1d", 0.5, 0, 0.5], ["O", "1f", 0.5, 0.5, 0], ["O", "1h", 0.5, 0.5, 0.5], ["O", "2m", 0, 0.2416, 0], ["O", "2n", 0, 0.2526, 0.5], ["O", "2q", 0, 0, 0.261], ["O", "2r", 0, 0.5, 0.2496], ["O", "4v", 0.5, 0.2503, 0.2486]], "relaxed_in": "r²SCAN", "starting_structure": "a calculated one from the Materials Project"}, "values": {"refractive_index_at_long_wavelengths": 1.76, "electronic_permittivity": 3.08, "refractive_index_at_589_nm": 1.8, "refractive_index_at_589_nm_by_polarisation": {"along a": 1.94, "along b": 1.77, "along c": 1.7}, "birefringence_at_long_wavelengths": 0.157, "birefringence_at_589_nm": 0.241, "abbe_number": 14, "onset_of_direct_absorption_at_1_per_μm_eV": 3.07, "onset_above_band_gap_eV": 0.01, "onset_of_direct_absorption_at_10_per_μm_eV": 3.08, "direct_absorption_at_589_nm_per_μm": 0, "efficiency_of_an_ideal_solar_cell_0.5_μm_thick_by_direct_absorption_percent": 2.6}, "ground_state": {"method": "r²SCAN", "program": "dft", "energy_above_hull_meV_per_atom": 20, "magnetic_order": "antiferromagnetic"}, "notes_on_the_results": {"notes": ["Every transition is moved up by 2.41 eV, which makes the least direct gap 3.07 eV, as in HSE06. That is also its band gap, to within 0.02 eV. The calculated cell, of 64 atoms, is nearly 32 copies of a smaller one, whose bands it folds together, so the least direct gap here may be an indirect gap of that smaller cell.", "The transition across r²SCAN's least direct gap is weak: its Kane energy 2|p|²/m is 0.02 eV, as a mean over polarisations (0.06 along a, 0.00 along b and 0.00 along c). No transition at that point up to 3.0 eV higher has a mean Kane energy of 1 eV. But absorption is strong just above that gap, so the transition across the least direct gap doesn't describe the edge.", "Some polarisation reaches 1 per μm at 3.07 eV, but from 3.31 to 3.52 eV none does, and only at 4.99 eV do they all. By axis, it is first reached at 3.07 eV along a, 3.15 eV along b and 4.99 eV along c. In between, the strongest absorption falls back to 0.00 per μm, at 3.43 eV.", "Up to 10 eV, the mean ε₂, smoothed by 0.1 eV, has peaks of 1.5 at 3.2 eV, 0.82 at 3.6 eV, 1.2 at 4.1 eV and 0.73 at 5.2 eV.", "Sunlight (AM1.5G) offers 1.6 mA/cm² above the band gap of 3.05 eV, of which a film 500 nm thick on a mirror, with no reflection at its front, absorbs 1.0. With only the radiative loss of a perfect absorber with that gap, a film's efficiency would be 2.6%. That is as uncertain as the absorption near the edge.", "The shift exceeds the gap that it corrects, so the strength of the absorption near the edge is uncertain. Where that absorption is strong, the index is uncertain too, even at long wavelengths. In a magnet one shift for all transitions is crude, and those within an ion's own shell, which colour many such crystals, are missing.", "A weaker band lies below the main absorption, and the onset at 1 per μm may be either's.", "The remaining notes are on the crystal's structure and ground state.", "Without a U, the gap in r²SCAN of a compound with moments on an open d shell can be several times too narrow."]}, "run_times": {"this_property": ["HSE06 single point with band energies (64 atoms, 2×2×2 k-mesh, bands at 2 k-points, spin-polarised): 53 s on 32 vCPUs (AMD EPYC).", "r²SCAN single point with independent-particle optics (64 atoms, 360 k-points, 416 bands, k·p interpolation between the k-points, spin-polarised): 8.2 min on 16 vCPUs (AMD EPYC).", "r²SCAN single point with independent-particle optics (64 atoms, 360 k-points, 1 k-point for the optics, 76 empty bands, spin-polarised): 4.1 min on 16 vCPUs (AMD EPYC).", "Together these used 3.7 vCPU-hours."]}}